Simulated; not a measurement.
{"material": "PtSn on AlGaAs₂(001)", "family": "metallic compounds on III–V and II–VI semiconductors", "design": {"semiconductor": "AlGaAs2", "face": "(001)", "contact": "PtSn"}, "name": "PtSn on AlGaAs₂(001)", "semiconductor": "AlGaAs2", "semiconductor_face": "(001)", "contact": "PtSn", "contact_structure": "relaxed from COD 1539840", "contact_space_group": "P6_3/mmc", "spin": "none, so any magnetic order is left out", "terminating_element": null, "segregated_element": null, "method": "Periodic cells of alternating semiconductor and contact, each with two interfaces and its own orientation of the contact, which takes the strain. The learned potential PET-MAD chose each cell's endings and arrangement. Our DFT code then relaxed all but the semiconductor's middle in r²SCAN (PAW, 480 eV). A barrier joins r²SCAN's Fermi level to the bulk's HSE06 band edges through the electrostatic potential in that middle, with spin–orbit coupling in the valence edge. It and the interface energy are means of the cell's two interfaces. The interface energy is against the bulk semiconductor and the strained contact, whose strain energy is the learned potential's, at the chemical potentials given, which are in the middle of any range that is left free, and against the pure element for any added atoms. That with no reservoir has each cell at the potentials that favour it least, of those that the two crystals allow with the difference between the two mixed elements held as given. A relaxation has settled once its forces are under 0.12 eV/Å and the next step promises under 0.03 eV, or once they are under 0.35 eV/Å and two steps have gained under 0.03 eV.", "check_against_measurements": {"summary": "This method failed its comparison with measurements on such contacts. Against 47 published barriers of cleanly laid contacts on III–V crystals, nearly all pure metals and two on an antimony-covered face, it was 0.30 eV off (root mean square), and 0.19 eV too low on average. The difference between two contacts on one crystal was 0.22 eV off, which is worse than the 0.17 eV of predicting none, though the difference between two semiconductors under one metal did beat that. These compounds, the ordered alloys and interface energies are unchecked. So these values are this method's, and aren't known to be a real contact's.", "properties": {}}, "notes": ["arsenic's chemical potential is against its layers as r²SCAN relaxed them, which lie much further apart than in grey arsenic", "every interface is clean and at 0 K; the search lets the outer 3 to 4 Å of each crystal mix, which for a reactive metal can take up most or all of the contact, as that may be only 11 Å thick", "the search is short and can miss the lowest arrangement, and the barriers have no image lowering or band bending", "the k-mesh is shifted to leave out the zone's centre, so states at a band's very edge aren't sampled; a negative barrier means that the Fermi level lies in the band, and its size is rough", "VASP supplied the band edges' small steps from the k-mesh to the true extrema, and the spin–orbit shift", "the two mixed elements' chemical potentials differ as the energies of formation of AlAs and GaAs do, or as nearly as the contact allows", "AlGaAs₂ is an ordered crystal, which stands for the alloy with equal parts", "a parent compound's calculated gap is 0.2 to 0.4 eV too narrow, so this crystal's is probably narrower than the real alloy's"], "caution": "Some of these results are doubtful; see the notes after them.", "electron_barrier_eV": 1.0, "hole_barrier_eV": 0.74, "hse06_band_gap_eV": 1.74, "interface_energy_J_per_m2": 0.8, "interface_energy_with_no_reservoir_J_per_m2": 1.27, "values_are": "means over the cells", "cells_without_a_result": 0, "barrier_standard_error_eV": 0.1, "barrier_standard_error_is": "from the 0.14 eV by which such a contact's cells usually scatter", "chemical_potentials_against_the_elements_eV": {"Al": -0.79, "Ga": -0.45, "As": -0.45, "Pt": -0.67, "Sn": -0.67}, "cells": [{"contact_face": "(10-10)", "contact_strains_percent": [3.7, 2.9], "area_angstrom2": 96.7, "formula": "Al31As48Ga25Pt40Sn32", "electron_barrier_eV": 1.01, "hole_barrier_eV": 0.73, "interface_energy_J_per_m2": 0.67, "k_mesh": [6, 2, 1], "largest_force_eV_per_angstrom": 0.085, "relaxation_settled": true, "thickest_mixed_layer_angstrom": 0.0, "contact_atoms": 72, "contact_atoms_over_3.6_angstrom_from_the_semiconductors": 47, "structure_from_the_learned_potential": {"lattice_angstrom": [[4.015, 4.015, 0.0], [-12.044, 12.044, 0.0], [-5.943, 5.882, 39.562]], "species": ["Sn", "Sn", "Sn", "Sn", "Sn", "Sn", "Sn", "Sn", "Pt", "Pt", "Pt", "Pt", "Pt", "Pt", "Pt", "Pt", "Ga", "Al", "Al", "Al", "Al", "Al", "Al", "As", "As", "As", "As", "As", "As", "Ga", "Ga", "Ga", "Ga", "Ga", "Ga", "As", "As", "As", "As", "As", "As", "Al", "Al", "Al", "Al", "Al", "Al", "As", "As", "As", "As", "As", "As", "Ga", "Ga", "Ga", "Ga", "Ga", "Ga", "As", "As", "As", "As", "As", "As", "Al", "Al", "Al", "Al", "Al", "Al", "As", "As", "As", "As", "As", "As", "Ga", "Ga", "Ga", "Ga", "Ga", "Ga", "As", "As", "As", "As", "As", "As", "Al", "Al", "Al", "Al", "Al", "Al", "As", "As", "As", "As", "As", "As", "Ga", "Ga", "Ga", "Ga", "Ga", "Ga", "As", "As", "As", "As", "As", "As", "Al", "Al", "Al", "Al", "Al", "Al", "Al", "Pt", "Pt", "Pt", "Pt", "Pt", "Pt", "Pt", "Pt", "Sn", "Sn", "Sn", "Sn", "Sn", "Sn", "Sn", "Sn", "Pt", "Pt", "Pt", "Pt", "Pt", "Pt", "Pt", "Pt", "Sn", "Sn", "Sn", "Sn", "Sn", "Sn", "Sn", "Sn", "Pt", "Pt", "Pt", "Pt", "Pt", "Pt", "Pt", "Pt", "Sn", "Sn", "Sn", "Sn", "Sn", "Sn", "Sn", "Sn", "Pt", "Pt", "Pt", "Pt", "Pt", "Pt", "Pt", "Pt"], "cartesian_positions_angstrom": [[-0.076, 4.178, -13.889], [-3.212, 7.079, -13.778], [-6.134, 10.146, -13.826], [-9.03, 13.311, -13.777], [-9.618, 9.678, -12.577], [-6.615, 6.723, -12.532], [-3.656, 3.678, -12.456], [-0.538, 0.624, -12.464], [-1.214, 3.39, -11.497], [-5.131, 11.232, -11.553], [1.036, 4.927, -11.473], [-2.104, 8.142, -11.483], [-10.1, 12.172, -11.466], [-7.047, 9.181, -11.429], [-4.202, 6.349, -11.216], [-8.125, 14.126, -11.225], [-7.589, 11.627, -10.938], [-4.581, 8.862, -10.794], [1.383, 2.53, -10.592], [-1.642, 5.757, -10.518], [-2.005, 2.12, -9.568], [-10.257, 10.61, -9.547], [-1.844, 9.555, -9.504], [-8.036, 10.008, -8.752], [-4.031, 9.983, -8.573], [-3.684, 5.977, -8.524], [-8.376, 14.138, -8.526], [-0.124, 6.019, -8.476], [0.118, 2.048, -8.458], [-8.015, 12.025, -7.216], [-8.054, 8.054, -7.161], [-3.997, 8.001, -7.101], [-0.021, 8.008, -7.058], [0.046, 0.031, -7.053], [0.004, 4.036, -7.039], [-6.038, 12.049, -5.722], [-9.979, 12.028, -5.67], [-2.018, 8.036, -5.638], [-6.035, 8.018, -5.713], [2.028, 4.031, -5.648], [-2.015, 4.01, -5.644], [-6.022, 10.037, -4.256], [-10.037, 10.037, -4.256], [-2.007, 6.022, -4.256], [-6.022, 6.022, -4.256], [2.007, 2.007, -4.256], [-2.007, 2.007, -4.256], [-4.015, 10.037, -2.844], [-8.029, 10.037, -2.844], [0.0, 6.022, -2.844], [-4.015, 6.022, -2.844], [-8.029, 14.051, -2.844], [0.0, 2.007, -2.844], [-8.029, 8.029, -1.422], [-8.029, 12.044, -1.422], [-4.015, 4.015, -1.422], [-4.015, 8.029, -1.422], [0.0, 0.0, -1.422], [0.0, 4.015, -1.422], [-6.022, 12.044, 0.0], [-10.037, 12.044, 0.0], [-2.007, 8.029, 0.0], [-6.022, 8.029, 0.0], [2.007, 4.015, 0.0], [-2.007, 4.015, 0.0], [-6.022, 10.037, 1.411], [-10.037, 10.037, 1.411], [-2.007, 6.022, 1.411], [-6.022, 6.022, 1.411], [2.007, 2.007, 1.411], [-2.007, 2.007, 1.411], [-4.015, 10.037, 2.822], [-8.029, 10.037, 2.822], [0.0, 6.022, 2.822], [-4.015, 6.022, 2.822], [-8.029, 14.051, 2.822], [0.0, 2.007, 2.822], [-8.029, 8.029, 4.245], [-8.029, 12.044, 4.245], [-4.015, 4.015, 4.245], [-4.015, 8.029, 4.245], [0.0, 0.0, 4.245], [0.0, 4.015, 4.245], [-6.021, 12.054, 5.659], [-10.042, 12.062, 5.673], [-2.001, 8.005, 5.672], [-6.022, 8.015, 5.659], [2.004, 4.036, 5.692], [-2.003, 3.987, 5.693], [-6.023, 10.035, 7.036], [-6.022, 14.062, 7.066], [1.985, 2.026, 7.087], [-2.01, 10.02, 7.064], [-1.989, 5.998, 7.088], [2.007, 6.019, 7.154], [-8.041, 14.066, 8.464], [-8.014, 10.043, 8.453], [-4.033, 10.018, 8.452], [-4.008, 5.992, 8.465], [0.019, 2.008, 8.587], [-0.022, 6.008, 8.584], [-4.014, 12.037, 9.85], [-4.058, 7.998, 9.872], [-7.983, 12.06, 9.874], [-7.991, 16.019, 9.965], [-0.038, 8.052, 9.966], [-0.003, 4.009, 10.044], [-6.052, 7.909, 11.29], [-5.992, 12.15, 11.29], [-2.091, 8.37, 11.357], [-9.956, 11.694, 11.359], [2.077, 4.015, 11.475], [-2.079, 4.004, 11.481], [-9.493, 13.855, 12.361], [-2.557, 6.212, 12.357], [-6.024, 10.03, 12.41], [-5.654, 13.607, 13.348], [-6.398, 6.479, 13.36], [3.32, 4.511, 13.691], [-3.33, 3.513, 13.695], [-1.824, 7.936, 14.043], [-10.234, 12.137, 14.046], [-0.977, 2.945, 14.442], [-4.024, 6.0, 14.316], [-8.029, 14.068, 14.321], [-4.74, 10.885, 14.308], [-7.322, 9.184, 14.304], [0.968, 5.081, 14.444], [-7.544, 11.605, 15.294], [-4.501, 8.466, 15.292], [1.502, 2.508, 15.431], [-1.51, 5.521, 15.428], [-1.106, 8.923, 16.621], [-10.954, 11.156, 16.624], [-2.015, 2.008, 16.755], [-4.024, 12.05, 16.713], [2.547, 3.507, 17.771], [-0.529, 6.502, 17.799], [-3.555, 9.519, 17.708], [-6.533, 12.583, 17.703], [0.51, 1.531, 17.801], [-2.568, 4.527, 17.765], [-5.531, 7.5, 17.7], [-8.508, 10.563, 17.714], [-9.018, 13.043, 18.852], [-0.01, 4.017, 18.868], [-3.044, 7.038, 18.846], [-6.028, 10.042, 18.82], [3.506, 4.514, 20.145], [0.489, 7.543, 20.141], [-2.526, 10.549, 20.082], [-5.526, 13.554, 20.085], [0.989, 5.027, 21.218], [-2.033, 8.048, 21.204], [-5.03, 11.048, 21.196], [-8.029, 14.048, 21.211], [-1.014, 3.015, 21.224], [-4.039, 6.039, 21.205], [-7.039, 9.043, 21.191], [-10.037, 12.041, 21.212], [1.513, 2.518, 22.301], [-1.529, 5.533, 22.29], [-4.538, 8.546, 22.311], [-7.531, 11.54, 22.319], [1.989, 6.027, 23.576], [-1.014, 9.053, 23.568], [-4.029, 12.059, 23.568], [-7.042, 15.049, 23.574], [-0.497, 6.535, 24.641], [-3.506, 9.583, 24.668], [-6.572, 12.562, 24.694], [2.494, 3.485, 24.688], [-2.529, 4.569, 24.666], [-5.504, 7.541, 24.691], [-8.56, 10.515, 24.688], [0.461, 1.496, 24.631]]}, "structure_relaxed_in_r2scan": {"lattice_angstrom": [[4.015, 4.015, 0.0], [-12.044, 12.044, 0.0], [-5.949, 5.898, 39.515]], "species": ["Sn", "Sn", "Sn", "Sn", "Sn", "Sn", "Sn", "Sn", "Pt", "Pt", "Pt", "Pt", "Pt", "Pt", "Pt", "Pt", "Ga", "Al", "Al", "Al", "Al", "Al", "Al", "As", "As", "As", "As", "As", "As", "Ga", "Ga", "Ga", "Ga", "Ga", "Ga", "As", "As", "As", "As", "As", "As", "Al", "Al", "Al", "Al", "Al", "Al", "As", "As", "As", "As", "As", "As", "Ga", "Ga", "Ga", "Ga", "Ga", "Ga", "As", "As", "As", "As", "As", "As", "Al", "Al", "Al", "Al", "Al", "Al", "As", "As", "As", "As", "As", "As", "Ga", "Ga", "Ga", "Ga", "Ga", "Ga", "As", "As", "As", "As", "As", "As", "Al", "Al", "Al", "Al", "Al", "Al", "As", "As", "As", "As", "As", "As", "Ga", "Ga", "Ga", "Ga", "Ga", "Ga", "As", "As", "As", "As", "As", "As", "Al", "Al", "Al", "Al", "Al", "Al", "Al", "Pt", "Pt", "Pt", "Pt", "Pt", "Pt", "Pt", "Pt", "Sn", "Sn", "Sn", "Sn", "Sn", "Sn", "Sn", "Sn", "Pt", "Pt", "Pt", "Pt", "Pt", "Pt", "Pt", "Pt", "Sn", "Sn", "Sn", "Sn", "Sn", "Sn", "Sn", "Sn", "Pt", "Pt", "Pt", "Pt", "Pt", "Pt", "Pt", "Pt", "Sn", "Sn", "Sn", "Sn", "Sn", "Sn", "Sn", "Sn", "Pt", "Pt", "Pt", "Pt", "Pt", "Pt", "Pt", "Pt"], "cartesian_positions_angstrom": [[-0.062, 4.152, -13.887], [-3.228, 7.032, -13.769], [-6.119, 10.132, -13.869], [-8.986, 13.309, -13.763], [-9.6, 9.668, -12.581], [-6.638, 6.669, -12.53], [-3.696, 3.616, -12.405], [-0.484, 0.615, -12.417], [-1.268, 3.51, -11.48], [-5.162, 11.231, -11.602], [1.111, 4.785, -11.463], [-2.117, 8.13, -11.467], [-10.081, 12.141, -11.459], [-7.02, 9.11, -11.515], [-4.246, 6.381, -11.211], [-8.041, 14.026, -11.192], [-7.596, 11.52, -10.91], [-4.584, 8.874, -10.818], [1.472, 2.47, -10.555], [-1.727, 5.776, -10.462], [-2.004, 2.112, -9.644], [-10.229, 10.59, -9.534], [-1.887, 9.588, -9.519], [-8.033, 10.077, -8.664], [-4.058, 9.976, -8.552], [-3.718, 5.976, -8.513], [-8.365, 14.144, -8.501], [-0.121, 6.027, -8.505], [0.104, 2.052, -8.477], [-8.034, 12.064, -7.16], [-8.048, 8.052, -7.161], [-3.994, 7.998, -7.092], [-0.008, 7.999, -7.068], [0.024, 0.051, -7.06], [0.003, 4.044, -7.071], [-6.028, 12.054, -5.708], [-10.007, 12.04, -5.656], [-2.01, 8.035, -5.641], [-6.039, 8.021, -5.708], [2.013, 4.034, -5.653], [-2.006, 4.009, -5.652], [-6.022, 10.037, -4.256], [-10.037, 10.037, -4.256], [-2.007, 6.022, -4.256], [-6.022, 6.022, -4.256], [2.007, 2.007, -4.256], [-2.007, 2.007, -4.256], [-4.015, 10.037, -2.844], [-8.029, 10.037, -2.844], [0.0, 6.022, -2.844], [-4.015, 6.022, -2.844], [-8.029, 14.051, -2.844], [0.0, 2.007, -2.844], [-8.029, 8.029, -1.422], [-8.029, 12.044, -1.422], [-4.015, 4.015, -1.422], [-4.015, 8.029, -1.422], [0.0, 0.0, -1.422], [0.0, 4.015, -1.422], [-6.022, 12.044, 0.0], [-10.037, 12.044, 0.0], [-2.007, 8.029, 0.0], [-6.022, 8.029, 0.0], [2.007, 4.015, 0.0], [-2.007, 4.015, 0.0], [-6.022, 10.037, 1.411], [-10.037, 10.037, 1.411], [-2.007, 6.022, 1.411], [-6.022, 6.022, 1.411], [2.007, 2.007, 1.411], [-2.007, 2.007, 1.411], [-4.015, 10.037, 2.822], [-8.029, 10.037, 2.822], [0.0, 6.022, 2.822], [-4.015, 6.022, 2.822], [-8.029, 14.051, 2.822], [0.0, 2.007, 2.822], [-8.029, 8.029, 4.245], [-8.029, 12.044, 4.245], [-4.015, 4.015, 4.245], [-4.015, 8.029, 4.245], [0.0, 0.0, 4.245], [0.0, 4.015, 4.245], [-6.02, 12.053, 5.654], [-10.042, 12.058, 5.67], [-2.003, 8.013, 5.67], [-6.024, 8.018, 5.655], [2.005, 4.037, 5.684], [-2.005, 3.99, 5.685], [-6.023, 10.036, 7.044], [-6.016, 14.059, 7.072], [1.991, 2.026, 7.088], [-2.014, 10.026, 7.072], [-1.993, 6.001, 7.09], [2.007, 6.021, 7.154], [-8.033, 14.055, 8.466], [-8.01, 10.035, 8.466], [-4.037, 10.036, 8.467], [-4.014, 6.013, 8.468], [0.021, 2.015, 8.578], [-0.022, 6.009, 8.578], [-4.016, 12.043, 9.893], [-4.072, 8.02, 9.887], [-7.973, 12.05, 9.888], [-7.982, 16.019, 9.953], [-0.045, 8.062, 9.955], [0.001, 4.012, 10.046], [-6.049, 7.923, 11.32], [-5.998, 12.145, 11.323], [-2.092, 8.338, 11.344], [-9.953, 11.731, 11.346], [2.096, 4.039, 11.446], [-2.094, 3.984, 11.45], [-9.517, 13.899, 12.378], [-2.528, 6.17, 12.376], [-6.021, 10.034, 12.502], [-5.689, 13.721, 13.287], [-6.36, 6.353, 13.287], [3.286, 4.519, 13.709], [-3.294, 3.508, 13.71], [-1.769, 7.866, 14.052], [-10.281, 12.206, 14.053], [-0.952, 2.929, 14.483], [-4.023, 5.974, 14.31], [-8.026, 14.097, 14.314], [-4.602, 10.83, 14.295], [-7.447, 9.24, 14.294], [0.945, 5.1, 14.485], [-7.507, 11.654, 15.252], [-4.544, 8.415, 15.248], [1.519, 2.536, 15.425], [-1.527, 5.495, 15.426], [-1.131, 8.899, 16.62], [-10.917, 11.178, 16.623], [-2.01, 2.01, 16.783], [-4.022, 12.046, 16.715], [2.58, 3.487, 17.737], [-0.518, 6.487, 17.798], [-3.57, 9.53, 17.686], [-6.538, 12.583, 17.691], [0.509, 1.544, 17.798], [-2.59, 4.544, 17.741], [-5.518, 7.493, 17.687], [-8.482, 10.545, 17.691], [-9.007, 13.032, 18.836], [-0.004, 4.015, 18.842], [-3.049, 7.044, 18.832], [-6.027, 10.037, 18.799], [3.508, 4.498, 20.132], [0.495, 7.546, 20.131], [-2.527, 10.537, 20.062], [-5.515, 13.558, 20.065], [0.995, 5.022, 21.204], [-2.023, 8.039, 21.19], [-5.022, 11.039, 21.181], [-8.016, 14.036, 21.195], [-1.007, 3.009, 21.203], [-4.035, 6.038, 21.188], [-7.038, 9.039, 21.182], [-10.037, 12.041, 21.196], [1.526, 2.514, 22.27], [-1.532, 5.526, 22.264], [-4.528, 8.542, 22.297], [-7.537, 11.529, 22.308], [1.995, 6.02, 23.564], [-1.013, 9.057, 23.545], [-4.024, 12.05, 23.564], [-7.024, 15.032, 23.555], [-0.473, 6.523, 24.604], [-3.507, 9.586, 24.654], [-6.571, 12.563, 24.675], [2.52, 3.454, 24.672], [-2.541, 4.597, 24.656], [-5.491, 7.521, 24.682], [-8.541, 10.488, 24.688], [0.456, 1.493, 24.592]]}}, {"contact_face": "(10-11)", "contact_strains_percent": [2.3, -3.0], "area_angstrom2": 80.6, "formula": "Al20As45Ga25Pt27Sn30", "electron_barrier_eV": 1.0, "hole_barrier_eV": 0.74, "interface_energy_J_per_m2": 0.94, "rough_electron_barriers_at_the_semiconductors_upper_and_lower_faces_from_the_field_in_its_middle_eV": [0.85, 1.14], "k_mesh": [4, 4, 1], "largest_force_eV_per_angstrom": 0.058, "relaxation_settled": true, "thickest_mixed_layer_angstrom": 0.0, "contact_atoms": 57, "contact_atoms_over_3.6_angstrom_from_the_semiconductors": 39, "structure_from_the_learned_potential": {"lattice_angstrom": [[4.015, 8.029, 0.0], [-8.029, 4.015, 0.0], [-3.152, 1.853, 40.63]], "species": ["Pt", "Pt", "Pt", "Sn", "Sn", "Sn", "Pt", "Pt", "Pt", "Sn", "Sn", "Sn", "Pt", "Pt", "Sn", "Sn", "Sn", "Pt", "Ga", "Ga", "Ga", "Ga", "Ga", "As", "As", "As", "As", "As", "Al", "Al", "Al", "Al", "Al", "As", "As", "As", "As", "As", "Ga", "Ga", "Ga", "Ga", "Ga", "As", "As", "As", "As", "As", "Al", "Al", "Al", "Al", "Al", "As", "As", "As", "As", "As", "Ga", "Ga", "Ga", "Ga", "Ga", "As", "As", "As", "As", "As", "Al", "Al", "Al", "Al", "Al", "As", "As", "As", "As", "As", "Ga", "Ga", "Ga", "Ga", "Ga", "As", "As", "As", "As", "As", "Al", "Al", "Al", "Al", "Al", "As", "As", "As", "As", "As", "Ga", "Ga", "Ga", "Ga", "Ga", "As", "As", "As", "As", "As", "Pt", "Sn", "Sn", "Sn", "Pt", "Pt", "Sn", "Sn", "Sn", "Pt", "Pt", "Pt", "Sn", "Sn", "Sn", "Pt", "Pt", "Sn", "Sn", "Sn", "Pt", "Pt", "Pt", "Pt", "Sn", "Sn", "Sn", "Pt", "Pt", "Pt", "Sn", "Sn", "Sn", "Pt", "Pt", "Pt", "Sn", "Sn", "Sn"], "cartesian_positions_angstrom": [[-1.993, 4.142, -18.122], [-1.97, 10.81, -18.057], [2.043, 5.472, -18.077], [3.495, 7.817, -17.819], [-4.549, 5.136, -17.786], [-0.505, 6.444, -17.693], [-1.291, 2.064, -16.518], [-5.285, 7.389, -16.453], [-1.281, 8.67, -16.387], [-2.049, 4.394, -15.433], [2.096, 5.764, -15.369], [-2.008, 11.035, -15.345], [3.568, 7.972, -15.036], [-4.544, 5.195, -14.952], [0.917, 8.994, -14.784], [-3.09, 7.507, -14.73], [0.876, 2.3, -14.719], [-0.429, 6.415, -14.713], [0.026, 4.43, -13.086], [-4.115, 4.251, -12.76], [-4.066, 11.25, -12.706], [-0.019, 7.681, -12.572], [-3.92, 8.759, -12.515], [-1.984, 4.028, -11.534], [1.967, 4.102, -11.442], [-6.082, 3.971, -11.352], [2.043, 7.956, -11.286], [-1.979, 8.061, -11.177], [-6.071, 6.067, -10.036], [-1.991, 2.038, -10.018], [-2.037, 5.958, -9.938], [1.984, 5.985, -9.862], [-1.934, 10.083, -9.823], [-4.066, 6.023, -8.566], [-0.007, 2.029, -8.562], [-0.038, 5.997, -8.494], [-3.933, 2.036, -8.492], [-4.003, 10.031, -8.497], [-0.004, 0.014, -7.112], [-4.008, 8.018, -7.099], [0.009, 8.029, -7.095], [-4.015, 4.044, -7.09], [-0.006, 4.003, -7.081], [-6.027, 4.02, -5.673], [2.012, 4.008, -5.668], [2.014, 8.03, -5.668], [-2.011, 4.019, -5.658], [-2.002, 8.028, -5.67], [-2.007, 10.037, -4.256], [-6.022, 6.022, -4.256], [2.007, 6.022, -4.256], [-2.007, 2.007, -4.256], [-2.007, 6.022, -4.256], [0.0, 10.037, -2.844], [-4.015, 6.022, -2.844], [-4.015, 10.037, -2.844], [0.0, 2.007, -2.844], [0.0, 6.022, -2.844], [-4.015, 4.015, -1.422], [-4.015, 8.029, -1.422], [0.0, 0.0, -1.422], [0.0, 4.015, -1.422], [0.0, 8.029, -1.422], [-6.022, 4.015, 0.0], [2.007, 4.015, 0.0], [2.007, 8.029, 0.0], [-2.007, 4.015, 0.0], [-2.007, 8.029, 0.0], [-2.007, 10.037, 1.411], [-6.022, 6.022, 1.411], [2.007, 6.022, 1.411], [-2.007, 2.007, 1.411], [-2.007, 6.022, 1.411], [0.0, 10.037, 2.822], [-4.015, 6.022, 2.822], [-4.015, 10.037, 2.822], [0.0, 2.007, 2.822], [0.0, 6.022, 2.822], [-4.015, 4.015, 4.245], [-4.015, 8.029, 4.245], [0.0, 0.0, 4.245], [0.0, 4.015, 4.245], [0.0, 8.029, 4.245], [-6.024, 4.056, 5.673], [1.998, 3.979, 5.682], [2.008, 8.02, 5.668], [-1.993, 4.05, 5.682], [-2.007, 7.98, 5.678], [-2.035, 10.035, 6.978], [-1.898, 2.023, 7.034], [1.894, 5.996, 7.05], [-5.97, 6.022, 7.169], [-2.03, 6.013, 7.183], [-3.98, 2.071, 8.275], [-4.085, 9.942, 8.33], [0.052, 2.014, 8.583], [-0.033, 6.01, 8.633], [-3.998, 6.011, 8.722], [-4.025, 11.88, 9.756], [0.011, 8.219, 9.766], [-3.941, 3.837, 9.951], [-4.088, 8.155, 10.014], [0.041, 3.982, 10.131], [-6.062, 3.251, 11.118], [2.013, 8.225, 11.143], [-1.949, 8.772, 11.193], [-2.006, 3.702, 11.577], [2.038, 4.297, 11.619], [-1.451, 1.716, 13.046], [1.264, 6.726, 13.155], [-2.825, 5.702, 13.321], [-6.867, 4.506, 13.355], [-1.411, 8.031, 13.444], [-5.409, 6.789, 13.478], [-3.948, 2.189, 13.964], [-3.86, 8.944, 14.01], [0.123, 3.532, 14.096], [3.296, 7.328, 14.827], [-0.629, 5.921, 14.986], [-4.66, 4.588, 14.99], [-1.399, 8.199, 16.315], [-1.408, 1.493, 16.284], [-5.402, 6.867, 16.34], [-3.948, 2.515, 16.635], [-3.977, 9.258, 16.653], [-2.498, 4.834, 16.759], [1.522, 6.193, 16.764], [-6.531, 3.497, 16.744], [0.056, 3.876, 16.71], [0.748, 8.399, 18.093], [0.762, 1.699, 18.084], [-3.247, 7.07, 18.075], [0.022, 3.96, 19.44], [-4.003, 9.314, 19.419], [-4.007, 2.623, 19.411], [1.479, 6.273, 19.603], [-6.554, 3.584, 19.592], [-2.541, 4.927, 19.594], [-1.079, 7.227, 19.782], [2.938, 8.568, 19.78], [-5.092, 5.901, 19.761], [-1.825, 2.781, 21.097], [-5.836, 8.157, 21.11], [-1.839, 9.471, 21.102], [1.446, 6.355, 22.438], [-6.61, 3.668, 22.414], [-2.571, 5.026, 22.419]]}, "structure_relaxed_in_r2scan": {"lattice_angstrom": [[4.015, 8.029, 0.0], [-8.029, 4.015, 0.0], [-3.17, 1.848, 40.608]], "species": ["Pt", "Pt", "Pt", "Sn", "Sn", "Sn", "Pt", "Pt", "Pt", "Sn", "Sn", "Sn", "Pt", "Pt", "Sn", "Sn", "Sn", "Pt", "Ga", "Ga", "Ga", "Ga", "Ga", "As", "As", "As", "As", "As", "Al", "Al", "Al", "Al", "Al", "As", "As", "As", "As", "As", "Ga", "Ga", "Ga", "Ga", "Ga", "As", "As", "As", "As", "As", "Al", "Al", "Al", "Al", "Al", "As", "As", "As", "As", "As", "Ga", "Ga", "Ga", "Ga", "Ga", "As", "As", "As", "As", "As", "Al", "Al", "Al", "Al", "Al", "As", "As", "As", "As", "As", "Ga", "Ga", "Ga", "Ga", "Ga", "As", "As", "As", "As", "As", "Al", "Al", "Al", "Al", "Al", "As", "As", "As", "As", "As", "Ga", "Ga", "Ga", "Ga", "Ga", "As", "As", "As", "As", "As", "Pt", "Sn", "Sn", "Sn", "Pt", "Pt", "Sn", "Sn", "Sn", "Pt", "Pt", "Pt", "Sn", "Sn", "Sn", "Pt", "Pt", "Sn", "Sn", "Sn", "Pt", "Pt", "Pt", "Pt", "Sn", "Sn", "Sn", "Pt", "Pt", "Pt", "Sn", "Sn", "Sn", "Pt", "Pt", "Pt", "Sn", "Sn", "Sn"], "cartesian_positions_angstrom": [[-1.993, 4.143, -18.11], [-1.963, 10.825, -18.044], [2.036, 5.465, -18.08], [3.502, 7.827, -17.824], [-4.54, 5.151, -17.782], [-0.49, 6.45, -17.686], [-1.3, 2.065, -16.479], [-5.286, 7.397, -16.445], [-1.31, 8.658, -16.381], [-2.055, 4.404, -15.424], [2.096, 5.78, -15.37], [-2.019, 11.039, -15.342], [3.559, 7.957, -15.043], [-4.547, 5.192, -14.943], [0.882, 9.02, -14.786], [-3.118, 7.501, -14.72], [0.877, 2.281, -14.717], [-0.419, 6.412, -14.705], [0.03, 4.416, -13.083], [-4.12, 4.299, -12.736], [-4.068, 11.241, -12.7], [-0.016, 7.694, -12.575], [-3.932, 8.758, -12.493], [-1.978, 4.03, -11.523], [1.956, 4.084, -11.43], [-6.092, 3.975, -11.339], [2.037, 7.962, -11.279], [-1.97, 8.054, -11.178], [-6.076, 6.058, -10.016], [-1.992, 2.033, -10.011], [-2.027, 5.961, -9.932], [1.989, 5.984, -9.863], [-1.933, 10.079, -9.826], [-4.061, 6.021, -8.557], [-0.012, 2.022, -8.544], [-0.032, 5.994, -8.485], [-3.934, 2.034, -8.484], [-4.001, 10.029, -8.488], [-0.008, 0.009, -7.108], [-4.006, 8.016, -7.098], [0.008, 8.026, -7.096], [-4.016, 4.042, -7.088], [-0.003, 3.998, -7.078], [-6.029, 4.019, -5.673], [2.013, 4.008, -5.668], [2.011, 8.029, -5.668], [-2.011, 4.02, -5.66], [-2.002, 8.028, -5.671], [-2.007, 10.037, -4.256], [-6.022, 6.022, -4.256], [2.007, 6.022, -4.256], [-2.007, 2.007, -4.256], [-2.007, 6.022, -4.256], [0.0, 10.037, -2.844], [-4.015, 6.022, -2.844], [-4.015, 10.037, -2.844], [0.0, 2.007, -2.844], [0.0, 6.022, -2.844], [-4.015, 4.015, -1.422], [-4.015, 8.029, -1.422], [0.0, 0.0, -1.422], [0.0, 4.015, -1.422], [0.0, 8.029, -1.422], [-6.022, 4.015, 0.0], [2.007, 4.015, 0.0], [2.007, 8.029, 0.0], [-2.007, 4.015, 0.0], [-2.007, 8.029, 0.0], [-2.007, 10.037, 1.411], [-6.022, 6.022, 1.411], [2.007, 6.022, 1.411], [-2.007, 2.007, 1.411], [-2.007, 6.022, 1.411], [0.0, 10.037, 2.822], [-4.015, 6.022, 2.822], [-4.015, 10.037, 2.822], [0.0, 2.007, 2.822], [0.0, 6.022, 2.822], [-4.015, 4.015, 4.245], [-4.015, 8.029, 4.245], [0.0, 0.0, 4.245], [0.0, 4.015, 4.245], [0.0, 8.029, 4.245], [-6.024, 4.061, 5.664], [1.998, 3.979, 5.677], [2.007, 8.021, 5.663], [-1.993, 4.049, 5.674], [-2.008, 7.979, 5.672], [-2.03, 10.039, 6.976], [-1.902, 2.022, 7.038], [1.898, 5.997, 7.058], [-5.971, 6.022, 7.172], [-2.027, 6.01, 7.182], [-3.981, 2.078, 8.276], [-4.075, 9.944, 8.322], [0.047, 2.011, 8.576], [-0.032, 6.006, 8.625], [-3.992, 6.007, 8.71], [-4.032, 11.885, 9.756], [0.003, 8.212, 9.759], [-3.944, 3.842, 9.969], [-4.063, 8.151, 10.005], [0.043, 3.979, 10.138], [-6.077, 3.258, 11.121], [1.998, 8.219, 11.136], [-1.947, 8.774, 11.195], [-2.004, 3.724, 11.581], [2.065, 4.297, 11.584], [-1.45, 1.721, 13.035], [1.283, 6.677, 13.12], [-2.826, 5.715, 13.313], [-6.861, 4.503, 13.365], [-1.426, 8.058, 13.471], [-5.405, 6.796, 13.47], [-3.94, 2.186, 13.978], [-3.878, 8.96, 14.036], [0.125, 3.534, 14.099], [3.27, 7.343, 14.826], [-0.617, 5.917, 14.958], [-4.66, 4.592, 14.99], [-1.4, 8.196, 16.317], [-1.408, 1.497, 16.299], [-5.406, 6.882, 16.338], [-3.938, 2.527, 16.643], [-3.975, 9.272, 16.684], [-2.484, 4.824, 16.751], [1.523, 6.189, 16.762], [-6.52, 3.486, 16.744], [0.065, 3.889, 16.72], [0.737, 8.401, 18.082], [0.76, 1.698, 18.056], [-3.252, 7.065, 18.048], [0.022, 3.96, 19.454], [-4.01, 9.305, 19.443], [-4.017, 2.626, 19.416], [1.471, 6.275, 19.597], [-6.571, 3.582, 19.585], [-2.549, 4.92, 19.572], [-1.09, 7.217, 19.767], [2.927, 8.578, 19.745], [-5.097, 5.901, 19.741], [-1.83, 2.778, 21.089], [-5.822, 8.165, 21.126], [-1.842, 9.475, 21.103], [1.42, 6.37, 22.412], [-6.631, 3.667, 22.412], [-2.603, 5.018, 22.399]]}}], "notes_on_the_results": {"notes": ["the search could add or remove atoms at the chemical potentials given, as if from a reservoir, and the interface energy includes what that gained; had the two crystals been their only source, with pure elements left over or the alloy's proportions shifted, the same cells would give 1.27 J/m², or less if those elements reacted in turn", "along (001) this ordered alloy is a stack of pure planes, and the search tried only three of each face's four endings, so which parent compound's layer meets the contact, and a surplus of up to a plane, may come from that limit or from only a slight preference"]}, "run_times": ["structure search with the learned potential PET-MAD, 2 runs (147 to 176 atoms): 861 to 904 s each on 16 vCPUs (AMD EPYC).", "r²SCAN relaxation in our DFT code, 2 runs (147 to 176 atoms): 211 to 377 s each on 16 vCPUs (AMD EPYC, Intel Xeon).", "r²SCAN single point in our DFT code (176 atoms): 913 s on 60 vCPUs (Intel Xeon).", "r²SCAN single point in our DFT code (147 atoms): 260 s on 60 vCPUs (Intel Xeon)."]}